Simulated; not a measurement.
{"formula": "RhPt7Bi2Sb2", "space_group": "I4/mmm", "property": "Mössbauer parameters", "of": {"nucleus": "121Sb"}, "method": {"name": "r²SCAN", "program": "dft", "known_error": "In our tests its isomer shifts missed 16 measured ones by 0.5 mm/s on average, and its quadrupole couplings missed 83 measured ones of various elements, three of them Sb's, by 10% in the median."}, "notes": ["The parameters are for atoms at rest. Velocities are for the γ ray of 37.13 keV. The coupling is eQVzz, for the ground level's tabulated quadrupole moment Q of −543 mb (Stone, IAEA, INDC(NDS)-0833, 2021).", "The hyperfine field rests on the calculated magnetic order, leaves out its orbital and dipolar parts, and isn't given as a value. At Sb in Pd₂MnSb it was 15% too large (Phys. Rev. C 13, OSTI 7362589).", "The isomer shift is against InSb, from the density at the nucleus by a straight line that is fitted to the measured shifts of 16 sites. In our tests that line put InSb itself at +0.47 mm/s, and not at zero. How well it ranks similar crystals hasn't been tested.", "Spin–orbit coupling is left out, which can move the gradients at and beside Pt, Bi and Sb. In our tests it moved some heavy elements' by next to nothing, and Bi's in Bi₂Se₃ by over half.", "The gradients are those of the magnetic state, whose order, uneven filling of the orbitals or slight distortion can give a site a gradient or an asymmetry that the structure's symmetry forbids.", "The remaining notes are on the crystal's structure and ground state.", "The magnetic orders were compared without spin–orbit coupling, which is strong on Rh, and can change which is lowest.", "r²SCAN can give a metal moments that are too large, or that the real one lacks, and can choose the wrong order."], "structure": {"cell": {"a": 3.976, "c": 31.609}, "sites": [["Rh", "2a", 0, 0, 0], ["Pt", "2b", 0, 0, 0.5], ["Pt", "4e", 0, 0, 0.301], ["Pt", "8g", 0, 0.5, 0.0622], ["Bi", "4e", 0, 0, 0.213], ["Sb", "4e", 0, 0, 0.3833]], "relaxed_in": "r²SCAN", "starting_structure": "a calculated one from the Alexandria database"}, "values": {"sites": {"Sb": {"isomer_shift_mm_per_s": 0.32, "quadrupole_coupling_mm_per_s": 8.07, "Vzz_1e21_V_per_m2": -18.4, "asymmetry": 0, "Vzz_axis": "along c (towards a neighbouring Pt)", "contact_hyperfine_field_T": null}}}, "ground_state": {"method": "r²SCAN", "program": "dft", "energy_above_hull_meV_per_atom": 46, "magnetic_order": "antiferromagnetic"}, "notes_on_the_results": {"notes": ["At Sb the calculation gives a contact hyperfine field of size 0.9 T.", "By Löwdin's projections, Sb's valence shell holds 1.70 s and 3.22 p electrons, of which the p orbital along the axis of Vzz holds 1.17 electrons, and the two across it 1.02 each on average. These counts move charge from anions to cations, so they compare only between sites with like neighbours, and to about 0.03 electron. In our tests an imbalance of under 0.2 electron followed the gradient poorly. In a few test crystals an s electron was worth about −19 mm/s of shift, and a p electron +1."]}, "run_times": {"this_property": ["r²SCAN single point with electric field gradients, 2 runs (24 atoms, spin-polarised): 69 s (196 k-points) and 2.0 min (392 k-points) on 16 vCPUs (AMD EPYC).", "r²SCAN single point (24 atoms, 200 k-points, spin-polarised): 55 s on 16 vCPUs (AMD EPYC).", "Together these used 66 vCPU-minutes."]}}